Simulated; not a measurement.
{"host": "amorphous Mo₂C", "what": "The cells of an amorphous conductor, as hosts for diffusing guests.", "lab_check": "Only four hosts' densities were compared with measured ones, and with no pass mark. The main method's was 3% under that of Ta–Si–N (from Pokela et al.'s atomic density, 1991), 7% over that of Ni–P (Ogi et al., 2002), 0.2% under that of CuZr (as quoted in arXiv:2508.11989), and 3% under that of Pd₄Si (as quoted by Rodríguez et al., 2022).", "method": "Plane-wave PAW r²SCAN, with a Gaussian smearing of 0.1 eV. The lattices and values are on a shifted 2×2×2 mesh, and the atoms were last relaxed at the one k-point (¼, ¼, ¼). PBEsol's and RPBE's densities only scale those cells to the same pressure. The states at the Fermi level are a mean over 0.5 eV, of both spins. Neighbours lie within 0.45 Å of the sum of the two covalent radii.", "cells": "3 periodic cells with no surface, chosen from four or five for a low energy and no strong Bragg peak, though so small a cell can be partly ordered or demixed. Learned potentials quenched them from the melt (NEP89, under 1 GPa, at about 40 and 200 K/ps). The learned PET-MAD-S 1.6 annealed each briefly and kept whichever of 470 or more local disturbances, swaps of unlike atoms among them, lowered it, and r²SCAN relaxed it to about zero stress. Such a glass can still settle further, and a deposited film can be more porous, less pure or crystalline.", "atoms_in_a_cell": {"C": 36, "Mo": 72}, "in_r²SCAN_without_spin": {"density_g_cm3": 9.02, "one_cell's_rough_bulk_modulus_GPa": 280, "states_at_the_Fermi_level_per_eV_and_atom": 0.53, "mean_Bader_charges_e": {"C": -1.48, "Mo": 0.74}}, "density_g_cm3": {"r²SCAN": 9.02, "PBEsol": 9.19, "RPBE": 8.84}, "neighbours_in_r²SCAN": {"C around C": {"count": 0.02, "mean_Å": 1.48}, "Mo around C": {"count": 6.24, "mean_Å": 2.19}, "C around Mo": {"count": 3.12, "mean_Å": 2.19}, "Mo around Mo": {"count": 11.4, "mean_Å": 2.98}}, "cells_in_r²SCAN_Å": [{"lattice": [[10.923, 0.062, 0.079], [0.063, 11.468, -0.102], [0.077, -0.102, 10.753]], "atoms": "C 0.31 2.12 1.63; C 7.27 6.57 5.70; C 6.35 9.27 7.33; C 4.64 7.81 1.69; C 8.86 10.08 5.93; C 7.60 1.29 10.39; C 3.60 5.51 6.21; C 0.15 3.88 9.81; C 5.05 1.72 8.21; C 1.01 4.00 6.34; C 7.07 4.96 0.60; C 1.44 10.54 0.59; C 6.65 4.74 3.40; C 3.83 4.39 9.09; C 7.05 0.87 5.25; C 1.51 8.25 5.62; C 10.22 10.22 3.23; C 2.42 10.28 8.53; C 9.57 6.66 10.49; C 6.82 8.96 3.32; C 1.91 1.86 4.14; C 3.41 4.90 2.11; C 9.68 6.02 3.68; C 8.65 3.39 8.01; C 6.55 7.01 9.41; C 1.30 1.59 8.32; C 3.15 1.86 0.90; C 10.50 6.96 7.64; C 8.12 10.01 0.37; C 5.11 3.40 5.23; C 4.98 9.76 10.28; C 8.21 2.41 2.09; C 10.35 9.96 8.68; C 2.51 6.68 10.39; C 10.05 1.27 5.26; C 3.88 11.07 3.04; Mo 4.75 3.47 3.24; Mo 4.76 4.00 7.26; Mo 1.38 6.10 6.50; Mo 5.39 5.77 1.98; Mo 7.52 0.40 1.53; Mo 0.77 11.22 9.37; Mo 4.30 2.52 9.97; Mo 6.63 2.93 0.64; Mo 5.56 5.55 5.05; Mo 0.56 0.04 4.25; Mo 6.18 9.47 1.29; Mo 4.72 7.52 10.40; Mo 2.05 8.66 10.17; Mo 4.94 8.03 3.68; Mo 6.98 2.30 8.63; Mo 10.52 11.44 1.48; Mo 8.76 11.38 4.31; Mo 0.73 9.05 2.05; Mo 0.71 6.93 3.92; Mo 10.61 9.18 5.00; Mo 8.45 4.54 2.15; Mo 5.86 0.19 9.97; Mo 3.53 9.66 1.49; Mo 8.30 4.54 4.80; Mo 8.85 4.39 9.95; Mo 10.23 2.17 8.67; Mo 2.02 10.39 6.32; Mo 4.89 9.96 5.95; Mo 3.16 0.84 7.88; Mo 3.31 6.29 8.40; Mo 8.58 6.65 8.65; Mo 8.52 2.21 6.19; Mo 10.21 11.31 6.95; Mo 9.95 2.40 3.38; Mo 9.41 6.69 5.78; Mo 9.11 8.81 7.56; Mo 7.36 8.75 5.37; Mo 2.65 9.43 3.98; Mo 8.76 11.20 9.49; Mo 7.55 6.97 0.47; Mo 6.03 10.94 3.79; Mo 7.01 2.30 3.69; Mo 5.95 7.21 7.41; Mo 6.97 9.09 9.38; Mo 2.97 5.63 4.03; Mo 1.47 2.19 10.55; Mo 2.01 3.31 2.58; Mo 7.64 6.92 3.41; Mo 4.79 1.01 1.83; Mo 5.39 1.61 6.15; Mo 5.88 5.04 9.68; Mo 2.88 3.38 5.43; Mo 8.69 9.26 2.29; Mo 0.49 6.04 9.49; Mo 9.45 2.19 0.49; Mo 0.11 4.40 1.17; Mo 0.92 8.55 7.80; Mo 3.31 11.26 10.33; Mo 2.05 0.60 2.22; Mo 0.89 1.87 6.21; Mo 2.79 4.88 0.11; Mo 2.66 7.03 1.79; Mo 3.47 7.65 5.98; Mo 1.87 3.69 8.32; Mo 3.31 0.59 4.89; Mo 10.19 4.67 7.42; Mo 0.19 4.41 4.46; Mo 10.09 6.91 1.73; Mo 4.22 9.37 8.32; Mo 7.40 4.83 7.21; Mo 9.93 8.84 10.49; Mo 7.32 11.12 7.02"}, {"lattice": [[10.986, 0.202, 0.161], [0.202, 10.932, -0.065], [0.157, -0.065, 11.272]], "atoms": "C 3.16 7.24 8.19; C 10.76 8.96 8.31; C 6.94 7.39 4.76; C 10.59 7.52 4.22; C 10.50 7.98 1.17; C 10.82 4.42 8.55; C 0.57 1.04 8.96; C 5.72 10.34 10.04; C 1.68 5.52 5.15; C 4.99 3.29 4.93; C 2.65 8.21 10.86; C 5.52 0.94 3.63; C 1.90 0.25 0.27; C 8.68 9.81 5.21; C 8.30 4.66 10.13; C 7.59 9.16 2.22; C 9.70 3.02 0.98; C 2.40 2.76 6.67; C 8.55 1.14 8.87; C 6.67 4.61 2.32; C 2.54 0.62 4.22; C 8.21 8.75 10.50; C 10.63 3.74 5.15; C 3.25 8.39 5.09; C 2.23 2.97 2.25; C 6.73 1.64 0.26; C 8.23 4.98 5.96; C 8.48 1.75 3.70; C 4.15 6.67 2.81; C 1.43 4.79 10.59; C 1.36 5.57 2.11; C 10.49 0.21 2.04; C 4.83 9.53 2.09; C 5.57 7.79 7.02; C 10.14 1.12 6.23; C 3.25 2.41 9.75; Mo 6.22 4.42 9.68; Mo 6.97 2.27 8.01; Mo 9.87 0.18 4.25; Mo 2.16 6.87 3.63; Mo 3.27 4.75 1.81; Mo 10.25 10.79 9.53; Mo 8.77 4.61 8.05; Mo 5.99 7.95 2.94; Mo 10.49 6.79 7.95; Mo 5.08 4.99 3.62; Mo 1.73 8.49 9.00; Mo 10.08 5.80 5.34; Mo 10.23 8.06 10.32; Mo 3.76 9.05 7.12; Mo 1.28 3.01 9.49; Mo 3.83 2.23 3.53; Mo 2.56 0.55 8.95; Mo 1.28 6.65 0.33; Mo 6.17 8.56 8.81; Mo 7.58 6.85 6.75; Mo 10.89 1.42 0.16; Mo 5.63 6.07 0.96; Mo 7.74 5.54 3.91; Mo 1.85 9.77 4.77; Mo 5.23 1.67 10.16; Mo 4.64 10.18 4.31; Mo 1.93 5.65 8.74; Mo 7.59 6.64 9.97; Mo 0.91 4.18 6.62; Mo 7.52 10.79 3.59; Mo 4.30 7.04 10.17; Mo 9.16 9.98 1.06; Mo 0.92 9.52 0.36; Mo 8.63 8.24 3.89; Mo 1.19 4.15 3.69; Mo 3.65 4.36 10.52; Mo 5.73 1.39 5.76; Mo 8.73 2.92 5.59; Mo 3.82 9.97 10.60; Mo 2.94 10.48 2.17; Mo 1.93 7.10 6.39; Mo 8.39 0.23 6.86; Mo 6.14 8.91 0.37; Mo 0.88 1.77 5.34; Mo 5.35 0.08 8.00; Mo 8.60 8.89 8.24; Mo 0.80 10.46 7.12; Mo 8.36 1.50 1.57; Mo 10.39 8.63 6.02; Mo 0.40 8.88 2.82; Mo 10.30 5.41 10.32; Mo 2.97 1.91 0.61; Mo 6.32 4.20 6.28; Mo 8.28 4.67 1.07; Mo 0.57 3.82 1.01; Mo 3.15 0.80 6.37; Mo 5.44 0.52 1.60; Mo 7.64 10.87 10.25; Mo 3.53 8.06 1.39; Mo 10.11 2.25 8.02; Mo 6.69 2.77 3.59; Mo 8.46 2.59 10.43; Mo 9.69 3.47 3.18; Mo 4.88 5.96 7.87; Mo 10.32 6.32 2.55; Mo 4.81 7.15 5.17; Mo 6.65 9.27 5.90; Mo 8.34 7.39 1.14; Mo 1.01 1.35 2.75; Mo 3.44 4.57 5.84; Mo 4.05 2.99 7.92; Mo 5.67 3.31 1.04"}, {"lattice": [[11.036, -0.137, 0.297], [-0.137, 11.029, 0.084], [0.298, 0.085, 11.132]], "atoms": "C 0.00 5.06 1.51; C 9.11 2.83 4.52; C 1.56 3.43 6.37; C 1.41 10.28 6.94; C 1.52 3.12 3.24; C 6.44 5.55 8.65; C 2.97 7.01 10.25; C 7.74 8.01 7.19; C 0.17 0.66 1.76; C 7.56 8.13 0.98; C 10.43 8.03 6.33; C 6.26 0.91 10.42; C 6.72 8.18 11.17; C 5.20 9.48 8.57; C 3.51 5.67 2.04; C 3.48 10.77 10.88; C 4.53 3.31 9.50; C 8.20 0.28 2.62; C 9.18 3.05 8.49; C 2.26 1.74 8.79; C 6.10 10.87 6.30; C 3.37 0.85 5.01; C 5.46 2.64 1.69; C 7.54 4.45 2.73; C 3.31 1.23 2.08; C 4.14 8.86 3.59; C 8.72 0.13 8.76; C 10.04 2.84 11.18; C 4.62 3.96 6.09; C 9.15 0.30 5.61; C 9.99 8.79 10.14; C 10.53 5.89 9.03; C 7.59 6.23 4.62; C 2.82 6.89 7.19; C 10.12 8.21 3.33; C 0.16 5.44 4.63; Mo 5.87 8.74 6.62; Mo 3.62 10.29 2.01; Mo 4.94 1.72 3.43; Mo 5.85 8.80 2.11; Mo 0.11 3.32 4.82; Mo 10.80 6.90 1.79; Mo 6.51 0.17 8.32; Mo 6.50 0.49 1.40; Mo 10.94 4.73 10.82; Mo 0.50 7.54 4.30; Mo 7.46 6.04 6.77; Mo 4.98 10.43 4.53; Mo 2.97 3.00 4.93; Mo 9.75 1.37 7.39; Mo 6.54 7.71 9.01; Mo 8.73 7.91 5.00; Mo 0.63 9.68 2.50; Mo 11.19 3.83 8.09; Mo 1.20 8.25 7.10; Mo 3.73 10.42 7.06; Mo 5.31 9.88 10.65; Mo 1.51 5.16 3.11; Mo 8.25 1.84 9.93; Mo 4.92 1.69 6.31; Mo 8.75 9.29 2.20; Mo 6.78 5.81 10.84; Mo 3.20 3.46 7.71; Mo 9.30 0.95 1.00; Mo 6.06 3.01 10.92; Mo 4.34 1.30 9.30; Mo 10.98 10.14 11.46; Mo 2.26 9.94 4.79; Mo 3.53 7.84 5.48; Mo 10.30 5.88 6.70; Mo 8.66 3.64 6.50; Mo 8.24 4.02 0.78; Mo 9.47 7.76 8.33; Mo 6.11 3.55 7.77; Mo 2.50 3.30 10.37; Mo 9.90 0.95 3.74; Mo 9.22 4.92 4.03; Mo 1.99 5.62 0.49; Mo 1.67 1.08 3.39; Mo 2.76 7.64 2.73; Mo 4.77 5.90 7.03; Mo 7.56 10.20 4.41; Mo 3.19 3.25 1.90; Mo 0.25 3.02 1.52; Mo 8.27 9.90 10.48; Mo 0.30 1.82 9.66; Mo 0.75 7.79 9.83; Mo 5.52 4.77 2.03; Mo 9.21 6.98 10.98; Mo 1.94 0.87 0.53; Mo 5.81 7.35 4.28; Mo 1.97 5.77 8.71; Mo 10.61 10.20 8.69; Mo 2.06 10.56 9.16; Mo 7.42 1.66 5.54; Mo 8.58 4.94 9.03; Mo 8.24 9.99 7.07; Mo 1.44 1.33 6.91; Mo 6.44 4.41 4.81; Mo 2.18 8.81 0.27; Mo 4.40 7.13 0.49; Mo 4.48 5.35 9.62; Mo 1.89 5.47 5.96; Mo 3.70 8.07 8.67; Mo 7.55 2.40 3.03; Mo 10.73 10.06 5.80; Mo 7.69 6.52 2.42; Mo 4.03 5.31 4.16"}], "run_times": ["r²SCAN relaxations of a host's cell, and its pressures in PBEsol and RPBE, in the DFT code, 3 runs (108 atoms): 44 to 52 s each on one H200.", "r²SCAN relaxations of a host's cell, and its pressures in PBEsol and RPBE, in the DFT code (108 atoms): 38 s on one H100.", "a search for open vacancies on the learned potential PET-MAD-S 1.6, 3 runs (108 atoms): 1,431 to 2,104 s each on 8 vCPUs (AMD EPYC).", "a search for paths on the learned potential PET-MAD-S 1.6, 3 runs (107 atoms): 2,152 to 3,141 s each on 4 vCPUs (AMD EPYC).", "r²SCAN relaxations and elastic bands in the DFT code, for a hop into a vacancy, 10 runs (107 atoms): 26 to 42 s each on one H200.", "r²SCAN relaxations and elastic bands in the DFT code, for a hop into a vacancy, 2 runs (107 atoms): 27 to 40 s each on one H100.", "searches for lower electronic states, and single points in r²SCAN, PBEsol and RPBE, in the DFT code (108 atoms): 27 s on one H200.", "searches for lower electronic states, and single points in r²SCAN, PBEsol and RPBE, in the DFT code, 2 runs (108 atoms): 29 to 34 s each on one H100.", "r²SCAN relaxations at two volumes in the DFT code (108 atoms): 13 s on one H100."]}